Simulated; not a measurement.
{"formula": "Ca3Pd3Sn8", "space_group": "C2/m", "property": "orbital make-up of the electronic states", "method": {"name": "r²SCAN, with Löwdin's projections of the states", "program": "our DFT code", "known_error": "In our tests on 61 crystals, our DFT code and VASP agreed within 0.05 eV on a centre and 1 point on a share nine times in ten, but another choice of orbitals often changes a share by 10 to 60% of itself, and typically moves a centre by 0.1 eV, or by 0.3 for an early metal's d and 0.7 for a metal's p."}, "notes": ["Our DFT code projects the states on free atoms' orbitals, made orthogonal by Löwdin's method, and our own script averages over energy, so counts and shares are approximate.", "A shell's centre is the mean energy of the middle 80% of its filled states, over all its element's atoms, and its marks are the means around their 10% and 90% points. Its count includes its share of the bonds, so a formally empty shell has one too.", "Energies are from the Fermi level, and states are counted down to −12 eV, or −17 for Sn 5s and Sn 5p. A shell may have gaps between its marks, so its centre is a mean and needn't be a level. Weight in a distant band can pull a mark far out, and the centre too.", "Densities of states are of both spins, and are converged to about 5%, except beside narrow peaks and in dips. Those at the Fermi level are averaged over about 0.1 eV, so beside a steep edge they take in its tail.", "The rest of the states lies in shells that aren't named, such as most elements' outer s, or in no orbital, as between the atoms. Most metals' empty p shells aren't projected on, so their neighbours' counts and shares take in part of that weight.", "The empty d shell of Ca is projected on for the shares, and not for the counts.", "The d shell of Ca is wide enough to take in part of the neighbours' states, so its weight at the Fermi level can be too high.", "These states are calculated without spin–orbit coupling, which would split Sn 5p.", "The remaining notes are on the crystal's structure and ground state.", "r²SCAN puts grey tin, the reference for Sn, about 0.1 eV per atom too far below white tin, the metal (against the real difference in Mehl et al., arXiv:2010.07168). So a metal's formation energy can be about 0.1 eV too high for each Sn atom, as our fit to measured intermetallics also finds, with a wide scatter. That changes its energy above the hull only where elemental Sn is a competing phase."], "structure": {"cell": {"a": 16.655, "b": 4.982, "c": 10.008, "beta": 125.98}, "sites": [["Ca", "2a", 0, 0, 0], ["Ca", "4i", 0.2873, 0, 0.3051], ["Pd", "2c", 0, 0, 0.5], ["Pd", "4i", 0.3494, 0, 0.6866], ["Sn", "4i", 0.1428, 0, 0.8523], ["Sn", "4i", 0.1471, 0, 0.4321], ["Sn", "4i", 0.3493, 0, 0.9509], ["Sn", "4i", 0.4952, 0, 0.3315]], "relaxed_in": "r²SCAN", "starting_structure": "a calculated one from the Alexandria database"}, "values": {"filled_shells": {"Pd 4d": {"electrons_per_atom": 9.4, "centre_eV": -3.35, "lower_mark_eV": -4.6, "upper_mark_eV": -2.0}, "Sn 5s": {"electrons_per_atom": 1.6, "centre_eV": -7.27, "lower_mark_eV": -10.1, "upper_mark_eV": -1.8}, "Sn 5p": {"electrons_per_atom": 2.8, "centre_eV": -3.15, "lower_mark_eV": -7.2, "upper_mark_eV": -0.7}}, "states_at_the_fermi_level_per_eV_per_atom": 0.42, "mean_states_per_eV_per_atom_in_ranges_from_the_fermi_level": {"−1.5 to 0 eV": 0.44, "−0.3 to 0 eV": 0.41, "0 to 0.3 eV": 0.38, "0 to 1.5 eV": 0.44}, "shares_at_the_fermi_level_percent": {"Sn 5p": 51, "Ca 3d": 15, "Sn 5s": 13, "Pd 4d": 13, "the rest": 7}, "states_at_the_fermi_level_per_eV_per_atom_of_its_element": {"Ca 3d": 0.3, "Pd 4d": 0.25, "Sn 5s": 0.096, "Sn 5p": 0.38}}, "ground_state": {"method": "r²SCAN", "program": "our DFT code", "energy_above_hull_meV_per_atom": 96, "magnetic_order": "none"}, "notes_on_the_results": {"notes": ["Within 1.5 eV of the Fermi level the density of states, per eV and atom and averaged over about 0.1 eV, is highest (0.63) at the upper end of that range. Within 1.5 eV of the Fermi level it is lowest (0.29) at +0.55 eV."]}, "run_times": {"this_property": ["Our DFT code, r²SCAN single point with density of states, 2 runs (14 atoms, 8×8×8 k-mesh, 15×15×15 k-mesh for the density of states): 4.1 to 6.1 min each on 16 vCPUs (Intel Xeon).", "Of these, the runs added for the analysis of the shells (methods run: r²SCAN) used 66 vCPU-minutes.", "Of these, the runs added for the analysis of the Fermi level (methods run: r²SCAN) used 98 vCPU-minutes.", "A calculation may also rest on runs that weren't added for it."]}}